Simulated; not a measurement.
{"formula": "TbPd2Si", "space_group": "Pnma", "property": "orbital make-up of the electronic states", "method": {"name": "r²SCAN, with Löwdin's projections of the states", "program": "our DFT code", "known_error": "In our tests on 61 crystals, our DFT code and VASP agreed within 0.05 eV on a centre and 1 point on a share nine times in ten, but another choice of orbitals often changes a share by 10 to 60% of itself, and typically moves a centre by 0.1 eV, or by 0.3 for an early metal's d and 0.7 for a metal's p."}, "notes": ["Our DFT code projects the states on free atoms' orbitals, made orthogonal by Löwdin's method, and our own script averages over energy, so counts and shares are approximate.", "A shell's centre is the mean energy of the middle 80% of its filled states, over all its element's atoms, and its marks are the means around their 10% and 90% points. Its count includes its share of the bonds, so a formally empty shell has one too.", "Energies are from the Fermi level, and states are counted down to −12 eV, or −17 for Tb 5d and Si 3p. A shell may have gaps between its marks, so its centre is a mean and needn't be a level. Weight in a distant band can pull a mark far out, and the centre too.", "Densities of states are of both spins, and are converged to about 5%, except beside narrow peaks and in dips. Those at the Fermi level are averaged over about 0.1 eV, so beside a steep edge they take in its tail.", "The rest of the states lies in shells that aren't named, such as most elements' outer s, or in no orbital, as between the atoms. Most metals' empty p shells aren't projected on, so their neighbours' counts and shares take in part of that weight.", "The d shell of Tb is wide enough to take in part of the neighbours' states, so its weight in the filled states and at the Fermi level can be too high.", "The remaining notes are on the crystal's structure and ground state.", "Tb is calculated as trivalent, with its 4f electrons held in the core, so their moment and levels are left out. Its PAW file is pslibrary's, regenerated with an added f projector that was set by agreement with VASP."], "structure": {"cell": {"a": 7.342, "b": 6.915, "c": 5.532}, "sites": [["Tb", "4c", 0.0293, 0.25, 0.1441], ["Pd", "8d", 0.177, 0.0518, 0.593], ["Si", "4c", 0.3771, 0.25, 0.8552]], "relaxed_in": "r²SCAN", "starting_structure": "a calculated one from the Materials Project"}, "values": {"filled_shells": {"Tb 5d": {"electrons_per_atom": 2.1, "centre_eV": -2.94, "lower_mark_eV": -6.8, "upper_mark_eV": -0.5}, "Pd 4d": {"electrons_per_atom": 9.3, "centre_eV": -3.75, "lower_mark_eV": -5.3, "upper_mark_eV": -2.2}, "Si 3p": {"electrons_per_atom": 3.0, "centre_eV": -3.59, "lower_mark_eV": -5.9, "upper_mark_eV": -0.7}}, "states_at_the_fermi_level_per_eV_per_atom": 0.35, "mean_states_per_eV_per_atom_in_ranges_from_the_fermi_level": {"−1.5 to 0 eV": 0.42, "−0.3 to 0 eV": 0.32, "0 to 0.3 eV": 0.44, "0 to 1.5 eV": 0.44}, "shares_at_the_fermi_level_percent": {"Tb 5d": 34, "Si 3p": 25, "Pd 4d": 22, "the rest": 18}, "states_at_the_fermi_level_per_eV_per_atom_of_its_element": {"Tb 5d": 0.48, "Pd 4d": 0.16, "Si 3p": 0.35}}, "ground_state": {"method": "r²SCAN", "program": "our DFT code", "energy_above_hull_meV_per_atom": 0, "magnetic_order_without_4f_moments": "none"}, "notes_on_the_results": {"notes": ["Within 1.5 eV of the Fermi level the density of states, per eV and atom and averaged over about 0.1 eV, is highest (0.56) at −0.75 eV. Within 1.5 eV of the Fermi level it is lowest (0.29) at −0.40 eV."]}, "run_times": {"this_property": ["Our DFT code, r²SCAN single point with density of states (16 atoms, 175 k-points, 1,080-point k-mesh for the density of states): 49 s on 16 vCPUs (AMD EPYC)."]}}